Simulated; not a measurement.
{"formula": "Zr2TiPd4As4", "space_group": "Pm", "property": "surface energy and work function", "of": {"face": "(1 0 0)", "terminations": ["Ti, with Pd at 0.69 Å beneath it as cut", "Pd, with As at 0.47 Å, As at 0.69 Å, Pd at 1.42 Å, Zr at 2.03 Å, Zr at 2.57 Å, Pd at 3.20 Å, As at 3.96 Å, As at 4.15 Å, Pd at 4.62 Å and Ti at 5.31 Å beneath it as cut"]}, "method": {"name": "r²SCAN on a slab", "program": "dft", "known_error": "In our r²SCAN tests, work functions were 0.2 eV too low on average and up to 0.7 (37 faces of 16 crystals), and five elements' mean surface energies within 21% of measurement; compounds' are untested."}, "notes": ["The surface stress is rough: in our test on one face of a metal, it went from 0.8 to 1.9 N/m with the mesh and the thickness.", "The cut breaks 10.1 Ti–Pd (3.00 to 3.23 Å), 6.7 Pd–As (2.60 to 2.61 Å), 6.7 Pd–Pd (2.90 Å), 6.7 Ti–As (2.62 Å) and 3.4 Zr–Ti (3.36 Å) bonds per nm², for the two new faces together.", "The slab's two sides differ, so its energy and stress are their means, and any pair of numbers is in the order of the terminations.", "The slab is bare and stoichiometric. A learned potential (PET-OMat) chose its cut and starting positions, from which r²SCAN relaxed it, with its middle held. A reconstruction may have been missed, and no other thickness was tried."], "structure": {"cell": {"a": 6.513, "b": 3.885, "c": 7.672, "beta": 90.69}, "sites": [["Zr", "1a", 0, 0, 0], ["Zr", "1b", 0.0837, 0.5, 0.3805], ["Ti", "1a", 0.5043, 0, 0.8716], ["Pd", "1a", 0.3985, 0, 0.2584], ["Pd", "1a", 0.9065, 0, 0.6294], ["Pd", "1b", 0.1805, 0.5, 0.7498], ["Pd", "1b", 0.6886, 0.5, 0.1276], ["As", "1a", 0.3263, 0, 0.5758], ["As", "1a", 0.794, 0, 0.3164], ["As", "1b", 0.296, 0.5, 0.0606], ["As", "1b", 0.7615, 0.5, 0.8051]], "relaxed_in": "r²SCAN", "starting_structure": "a calculated one from the Open Quantum Materials Database", "slab": {"atoms": 22, "thickness_A": 13.0, "surface_cell": {"a": 3.88, "b": 7.67, "gamma": 90.0}}}, "values": {"mean_surface_energy_J_per_m2": 1.17, "work_function_eV": [3.4, 4.97], "mean_tensile_surface_stress_averaged_over_directions_N_per_m": -1.3, "outer_atoms_move_out_from_slab_middle_A": [{"Ti": -0.51}, {"Pd": -0.23}]}, "ground_state": {"method": "r²SCAN", "program": "dft", "energy_above_hull_meV_per_atom": 0, "magnetic_order": "none"}, "notes_on_the_results": {"notes": ["Another cut of this face gives 1.09 J/m², as the mean of its two sides."]}, "run_times": {"this_property": ["The learned potential PET-OMat, first guess at the structure, which DFT may not use (11 atoms): 10 s on 4 vCPUs (AMD EPYC).", "The learned potential PET-OMat, screening and relaxations of candidate slabs, 3 runs (at most 112 atoms): from 50 s (1 face) to 5.2 min (14 faces) on 16 vCPUs, summing to 7.5 min.", "r²SCAN relaxation in a fixed cell, 6 runs (cell with vacuum): from 37 s (22 atoms, 60 k-points, 6 steps) to 8.7 min (66 atoms, 20 k-points, 11 steps) on 16 vCPUs, summing to 19 min.", "r²SCAN single point, 12 runs: from 31 s (22 atoms, 112 k-points, cell with vacuum) to 6.8 min (66 atoms, 42 k-points, cell with vacuum) on 16 vCPUs, summing to 20 min.", "Together these used 12 vCPU-hours.", "These runs were for 6 cuts of its faces together."]}}